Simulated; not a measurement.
{"formula": "CdTh(AsO4)2", "space_group": "I-4m2", "property": "refractive index and optical absorption", "method": {"name": "r²SCAN by independent particles, moved to HSE06's gap, without excitons, local fields, phonons or spin–orbit coupling", "program": "dft", "known_error": "In our tests on 54 crystals with direct gaps over 1.2 eV, it missed the refractive index measured below the gap by 3% on average, while Abbe numbers were about a quarter too high, and absorption near the edge was often only half the measured."}, "notes": ["The remaining notes are on the crystal's structure and ground state.", "The gap in r²SCAN is typically 20 to 30% too narrow, by our tests."], "caution": "The crystal's structure or ground state is in some doubt; see the notes after the results.", "structure": {"cell": {"a": 7.178, "c": 6.433}, "sites": [["Cd", "2a", 0, 0, 0], ["Th", "2c", 0, 0.5, 0.25], ["As", "2b", 0, 0, 0.5], ["As", "2d", 0, 0.5, 0.75], ["O", "8i", 0.1815, 0, 0.666], ["O", "8i", 0.3204, 0, 0.0788]], "relaxed_in": "r²SCAN", "starting_structure": "a calculated one from the Alexandria database"}, "values": {"refractive_index_at_long_wavelengths": 1.83, "electronic_permittivity": 3.36, "refractive_index_at_589_nm": 1.86, "refractive_index_at_589_nm_by_polarisation": {"across c": 1.83, "along c": 1.91}, "birefringence_at_long_wavelengths": 0.077, "birefringence_at_589_nm": 0.08, "abbe_number": 48, "onset_of_direct_absorption_at_1_per_μm_eV": 5.56, "onset_above_band_gap_eV": 0.47, "onset_of_direct_absorption_at_10_per_μm_eV": 6.17, "direct_absorption_at_589_nm_per_μm": 0, "efficiency_of_an_ideal_solar_cell_0.5_μm_thick_by_direct_absorption_percent": 0.0}, "ground_state": {"method": "r²SCAN", "program": "dft", "energy_above_hull_meV_per_atom": 6, "magnetic_order": "none"}, "notes_on_the_results": {"notes": ["Every transition is moved up by 1.19 eV, which makes the least direct gap 5.13 eV, as in HSE06. The band gap in HSE06 is 5.09 eV, and without phonons nothing is absorbed between the two.", "The transition across r²SCAN's least direct gap, at Γ, is forbidden or nearly so: its Kane energy 2|p|²/m is under 0.01 eV. The first transition at that point whose mean Kane energy is 1 eV or more lies 0.40 eV higher.", "Direct absorption that is under 1 per μm, but can still matter in a thick piece, begins at the least direct gap of 5.13 eV.", "The polarisations' onsets lie close together: their spread, from where one reaches 1 per μm to where all do, is 0.07 eV.", "Up to 12 eV, the mean ε₂, smoothed by 0.1 eV, has 5 peaks, of which the lowest in energy and the most prominent are 3.8 at 8.2 eV, 3.6 at 9.1 eV, 4.1 at 10.1 eV and 3.9 at 10.9 eV.", "The onsets share the error of HSE06's gap. In our tests on crystals other than halides to which it gave 4 to 6 eV, HSE06 missed 14 measured band gaps by 0.4 eV on average, nearly always too narrow, and 28 edges of absorption by as much, either way.", "The remaining notes are on the crystal's structure and ground state.", "The crystal lies 6 meV per atom above another structure of this formula, one from our own calculations in space group I-4."]}, "run_times": {"this_property": ["HSE06 single point with band energies (12 atoms, 3×3×3 k-mesh, bands at 5 k-points): 16 s on 16 vCPUs (AMD EPYC).", "r²SCAN single point with independent-particle optics (12 atoms, 5×5×5 k-mesh, 104 bands, k·p interpolation between the k-points): 57 s on 4 vCPUs (Intel Xeon).", "r²SCAN single point with independent-particle optics (12 atoms, 5×5×5 k-mesh, 1 k-point for the optics, 34 empty bands): 22 s on 4 vCPUs (Intel Xeon).", "Together these used 9.5 vCPU-minutes."]}}